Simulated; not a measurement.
{"formula": "ScRhF6", "space_group": "R-3", "property": "lattice thermal conductivity", "of": {"temperature_K": 600}, "method": {"name": "the phonons' Boltzmann equation with three-phonon, four-phonon and isotope scattering, and wave-like tunnelling between branches, on forces from r²SCAN", "program": "The DFT code, phono3py 4.13 and FourPhonon 1.3, with our own scripts for the force constants", "known_error": "In our test of r²SCAN near 300 K on 7 crystals with such strongly damped phonons, it was typically a factor of 1.4 from the measured value, and mostly too low."}, "notes": ["The crystal is taken as perfectly ordered, and any mixing of its elements on one kind of site, as in a solid solution, would usually lower the conductivity, and greatly if their masses differ widely.", "The conductivity is a mean over directions, for the perfect lattice as it is at 0 K, whether or not that survives to this temperature.", "The force constants were fitted to the forces in 170 randomly displaced supercells, with Born charges found by perturbation theory with r²SCAN.", "The strongest bonds set the cubic forces' share, which says little of a loosely held atom.", "The carriers' medians are weighted by the heat that each mode carries, and that of the free path needn't be the product of the other two. These medians follow whichever modes still carry the heat, so more scattering can raise them.", "Branches are counted from the lowest at each wavevector.", "The phonons' mesh has 1,089 wavevectors, and a listed mode's share of the heat is that of all its equivalent wavevectors together. The modes nearest Γ also stand for the longer waves that the mesh misses, so their shares, and those of the lowest frequencies, depend on the mesh. The four-phonon rates are sampled at random, so the lifetime and share of a mode that is scattered mostly that way can be far off.", "Tunnelling between branches is in the conductivity, and is left out of the shares of the heat and of the medians.", "Wavevectors q are in the reciprocal axes of the conventional cell.", "The remaining notes are on the crystal's structure and ground state.", "In our tests on compounds of Rh, Ir, Pd, Pt or Au with oxygen or a halogen, the gap in r²SCAN was typically 30 to 50% narrower than HSE06's, which may itself be too wide."], "caution": "Some of these results are doubtful; see the notes after them.", "values": {"conductivity_W_per_m_K": 4.1, "conductivity_by_axis_W_per_m_K": {"a": 3.6, "b": 3.6, "c": 5.2}, "isotopically_pure_conductivity_W_per_m_K": 4.1, "conductivity_in_100_nm_grains_W_per_m_K": 3.6, "conductivity_by_axis_within_one_100_nm_grain_W_per_m_K": {"a": 3.2, "b": 3.2, "c": 4.4}, "frequency_below_which_heat_is_carried_in_100_nm_grains_cm-1": {"50%": 77, "90%": 299}, "percent_of_heat_by_the_lowest_three_branches_in_100_nm_grains": 73, "lattice_thermal_diffusivity_mm2_per_s": 1.4, "isochoric_heat_capacity_MJ_per_m3_K": 2.96, "heat_carriers": {"median_free_path_nm": 9.2, "median_speed_km_per_s": 3.1, "median_lifetime_ps": 2.8, "percent_of_heat_capacity_that_carries_half_the_heat": 2.3}, "frequency_below_which_heat_is_carried_cm-1": {"50%": 69, "90%": 288}, "percent_of_heat_by_frequency_cm-1": {"0 to 50": 35, "50 to 100": 37, "100 to 150": 7, "150 to 200": 6, "200 to 250": 2, "250 to 300": 4, "300 to 350": 4, "over 350": 4}, "percent_of_heat_by_branch": {"1": 35, "2": 28, "3": 14, "4": 0, "5": 1, "6": 4, "7 to 24": 18}, "modes_that_carry_the_most_heat": [{"branch": 1, "at": "q = (1/11, 0, 0)", "equivalent_wavevectors": 6, "frequency_cm-1": 18, "speed_km_per_s": 3.7, "lifetime_ps": 25, "percent_of_heat": 3.5}, {"branch": 2, "at": "q = (1/11, 0, 0)", "equivalent_wavevectors": 6, "frequency_cm-1": 19, "speed_km_per_s": 3.7, "lifetime_ps": 22, "percent_of_heat": 3.1}, {"branch": 2, "at": "q = (0, 1/11, 1/3)", "equivalent_wavevectors": 6, "frequency_cm-1": 26, "speed_km_per_s": 3.4, "lifetime_ps": 21, "percent_of_heat": 2.5}, {"branch": 3, "at": "q = (1/11, 0, 0)", "equivalent_wavevectors": 6, "frequency_cm-1": 30, "speed_km_per_s": 5.1, "lifetime_ps": 9.1, "percent_of_heat": 2.4}, {"branch": 1, "at": "q = (0, 1/11, 1/3)", "equivalent_wavevectors": 6, "frequency_cm-1": 23, "speed_km_per_s": 2.8, "lifetime_ps": 19, "percent_of_heat": 1.5}, {"branch": 2, "at": "q = (1/11, 1/11, 1/3)", "equivalent_wavevectors": 6, "frequency_cm-1": 40, "speed_km_per_s": 4.2, "lifetime_ps": 8.6, "percent_of_heat": 1.2}, {"branch": 1, "at": "q = (1/11, 0, 1/3)", "equivalent_wavevectors": 6, "frequency_cm-1": 20, "speed_km_per_s": 2.0, "lifetime_ps": 30, "percent_of_heat": 1.2}, {"branch": 2, "at": "q = (2/11, −1/11, 1/3)", "equivalent_wavevectors": 6, "frequency_cm-1": 38, "speed_km_per_s": 4.2, "lifetime_ps": 8.2, "percent_of_heat": 1.2}], "heat_capacity_weighted_anharmonic_linewidth_percent_of_frequency": 5.1, "cubic_forces_at_classical_thermal_displacements_percent_of_harmonic": 25, "four_phonon_percent_of_heat_carrying_phonons_scattering": 17, "tunnelling_percent_of_conductivity": 14}, "structure": {"cell": {"a": 5.125, "c": 13.944}, "sites": [["Sc", "3a", 0, 0, 0], ["Rh", "3b", 0, 0, 0.5], ["F", "18f", 0.0053, 0.3717, 0.2494]], "relaxed_in": "r²SCAN", "starting_structure": "a calculated one, made by putting other elements into a structure from the Materials Project or the Crystallography Open Database and relaxing it with the learned potential PET-OMat"}, "ground_state": {"method": "r²SCAN", "program": "dft", "energy_above_hull_meV_per_atom": 22, "magnetic_order": "none"}, "notes_on_the_results": {"notes": ["The conductivity would be 19% higher without four-phonon scattering, and 3% lower in the relaxation-time approximation.", "Our own correction for the longest sound waves, which phono3py's mesh samples poorly, gives 7% of the conductivity.", "The grains' walls are taken to scatter every phonon. The conductivity in grains includes 0.57 W/(m K) of tunnelling, which was calculated again with the walls' scattering added to the modes' widths. The values by axis within one grain include tunnelling.", "Tunnelling isn't calculated again for the mean values without four-phonon scattering and with one isotope of each element, but is held at 0.56 W/(m K).", "By the fitted force constants, the lowest optical mode at Γ is 131 cm⁻¹, with 100% of its kinetic energy on F; and the lowest mode of the waves that double the cell, at q = (0, 1/2, 1), is 69 cm⁻¹, moving the atoms mostly perpendicular to c, with 45% of its kinetic energy on Rh, 39% on F and 15% on Sc. A mode can be low because its atoms are heavy, so these shares needn't show which atom is held most loosely.", "At 600 K its phonons are strongly damped. Heat then also shifts their frequencies, which is left out, and can change the value by a third or more.", "A separate calculation of its harmonic spectrum, by frozen waves, found no imaginary mode at its own wavevectors."]}, "run_times": {"this_property": ["Drawing of randomly displaced supercells: 1 s on 4 vCPUs (AMD EPYC).", "r²SCAN single point, 174 runs: from 7 s (24 atoms, 9 k-points) to 25 s (40 atoms, 12 k-points) on 4 vCPUs (AMD EPYC), summing to 44 min.", "r²SCAN DFPT permittivity and Born charges with their ground state (8 atoms, 162 k-points, further k-points of its own for the field's response): 9 s on 16 vCPUs (AMD EPYC).", "phono3py and FourPhonon, phonon Boltzmann transport with three-phonon scattering and randomly sampled four-phonon processes, after a fit of force constants to given forces (8 atoms, 1,089 three-phonon q-points): 3.0 min on 16 vCPUs (AMD EPYC).", "Together these used 3.8 vCPU-hours."]}}